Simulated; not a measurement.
{"formula": "SnV2Br6", "space_group": "C2/m", "property": "effective masses", "method": {"name": "r²SCAN+U+rVV10 without spin–orbit coupling or phonons, as the bare bands' conductivity masses, averaged over each edge's carriers at 300 K", "program": "The DFT code and BoltzTraP2 26.3.1"}, "notes": ["A carrier's mass is the harmonic mean over directions.", "The distance to the next band is the least at one k-point, among the states within 0.1 eV of the edge.", "Spin–orbit coupling on its heavy atoms can change the masses markedly.", "The moments are held in their order, which a real crystal may have lost at 300 K. Another order, even of nearly the same energy, can halve or double a heavy mass.", "These masses can depend strongly on the U, and with the same U two codes differed by a quarter in one of our tests. Real carriers in such a crystal may hop as small polarons, which are left out.", "Coordinates of k are in the reciprocal axes of the conventional cell.", "The remaining notes are on the crystal's structure and ground state.", "In our tests on five chlorides and bromides, the gap in r²SCAN with a U was up to 1.5 eV too narrow.", "r²SCAN+U+rVV10 can choose the wrong magnetic order, or give one to a crystal that really has none."], "caution": "Some of these results are doubtful; see the notes after them.", "values": {"electron_mass_mₑ": 1.7, "electron_masses_by_direction_mₑ": {"along b": 1.0, "along a": 1.3, "normal to the ab plane": 15}, "electron_mass_within_layers_mₑ": 1.6, "electron_density_of_states_mass_mₑ": 4.2, "effective_density_of_conduction_states_at_300_K_per_cm3": 2.1e+20, "conduction_bottom_at": "near k = (0.07, 0.38, 0.04)", "distance_to_the_next_conduction_band_of_its_spin_eV": 0.38, "hole_mass_mₑ": 3.4, "hole_masses_by_direction_mₑ": {"along b": 2.8, "at 4° from the normal to the bc plane": 3.0, "at 4° from c": 4.9}, "hole_mass_within_layers_mₑ": 3.3, "hole_density_of_states_mass_mₑ": 3.2, "effective_density_of_valence_states_at_300_K_per_cm3": 1.4e+20, "valence_top_at": "zone-boundary point k = (1, 0, −0.5)", "distance_to_the_next_valence_band_of_its_spin_eV": 0.34}, "structure": {"cell": {"a": 14.521, "b": 3.915, "c": 9.343, "beta": 103.11}, "sites": [["Sn", "2a", 0, 0, 0], ["V", "4i", 0.3265, 0, 0.6562], ["Br", "4i", 0.0455, 0, 0.3268], ["Br", "4i", 0.3014, 0, 0.3663], ["Br", "4i", 0.3441, 0, 0.9461]], "relaxed_in": "r²SCAN+U+rVV10 (U = 1 eV on V)", "starting_structure": "a calculated one from the Alexandria database"}, "ground_state": {"method": "r²SCAN+U+rVV10", "program": "dft", "energy_above_hull_meV_per_atom": 42, "magnetic_order": "antiferromagnetic"}, "notes_on_the_results": {"notes": ["HSE06 puts the conduction bottom near k = (0, 0.37, 0.41), so the electrons' masses may differ from these."], "on_the_method": {"known_error": "We have no test on magnets or on bands as narrow as its holes', whose masses depend strongly on the functional and the U, and whose real carriers often hop as small polarons."}}, "run_times": {"this_property": ["r²SCAN+U+rVV10 single point with band energies, 6 runs (9 atoms, 144 k-points, spin-polarised): from 17 s (bands at 1 k-point) to 56 s (bands at 320 k-points) on 16 vCPUs (Intel Xeon), summing to 3.9 min.", "BoltzTraP2, band interpolation and Boltzmann transport (9 atoms, 10 bands, 575 irreducible k-points): 6 s on 4 vCPUs (AMD EPYC).", "Together these used 63 vCPU-minutes."]}}